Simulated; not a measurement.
{"formula": "Cu3AsSe4", "space_group": "P-43m", "property": "electric field gradients and quadrupole couplings", "method": {"name": "r²SCAN", "program": "dft", "known_error": "In our tests on 74 crystals, 83 quadrupole couplings of various elements lay typically 10% from the measured ones, and within 25% four times in five, though small ones can be far off."}, "notes": ["The gradients are for atoms at rest. Vzz is the tensor's principal value of largest size. A coupling is the size of eQVzz/h, for the isotope's tabulated quadrupole moment Q (Stone, IAEA, INDC(NDS)-0833, 2021)."], "caution": "Some of these results are doubtful; see the notes after them.", "values": {"sites": {"Cu": {"Vzz_1e21_V_per_m2": 3.01, "asymmetry": 0.0, "Vzz_axis": "along ⟨100⟩", "isotope": "63Cu", "quadrupole_coupling_size_MHz": 16.0, "highest_NQR_line_MHz": 8.0}, "As": {"Vzz_1e21_V_per_m2": 0.0}, "Se": {"Vzz_1e21_V_per_m2": 38.0, "asymmetry": 0.0}}}, "structure": {"cell": {"a": 5.557}, "sites": [["Cu", "3c", 0, 0.5, 0.5], ["As", "1a", 0, 0, 0], ["Se", "4e", 0.258, 0.258, 0.258]], "relaxed_in": "r²SCAN", "starting_structure": "a calculated one from the Open Quantum Materials Database"}, "ground_state": {"method": "r²SCAN", "program": "dft", "energy_above_hull_meV_per_atom": 9, "magnetic_order": "none"}, "notes_on_the_results": {"notes": ["Among the atoms of Cu, Vzz lies along 3 different directions.", "By Löwdin's projections, Cu's d orbitals hold 9.74 electrons, and dxy + dx²−y² − (dxz + dyz)/2 − dz² is +0.06, with z along the axis of Vzz. These counts move charge from anions to cations, so they compare only between sites with like neighbours, and to about 0.03 electron. A positive imbalance makes Vzz more positive, but uneven p orbitals, which aren't counted, often outweigh it.", "At Se, a coarser mesh of k-points may change the gradient by up to a quarter, or by 0.04 × 10²¹ V/m² where it is small.", "The remaining notes are on the crystal's structure and ground state.", "The crystal lies 9 meV per atom above another structure of this formula, one from the Materials Project in space group I-42m."]}, "run_times": {"this_property": ["r²SCAN single point with electric field gradients, 2 runs (8 atoms): 23 s (1,024 k-points) and 45 s (2,916 k-points) on 4 vCPUs (AMD EPYC).", "r²SCAN single point (8 atoms, 500 k-points): 18 s on 4 vCPUs (AMD EPYC).", "Together these used 5.7 vCPU-minutes."]}}